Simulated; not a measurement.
{"formula": "Sc4HfCu5", "space_group": "P4/mmm", "property": "Bader charges", "method": {"name": "r²SCAN, with Bader's analysis of the density", "program": "our DFT code", "known_error": "In our tests on over 100 crystals, our DFT code's and VASP's mean charges of an element differed by 0.01 e in the median, and by about 0.3 e at most, in perchlorates, where our DFT code's match a calculation with all the electrons."}, "notes": ["Sites are numbered by element in the order of the structure's list, and are given only where an element's atoms differ by 0.05 e or more.", "A Bader charge is not an oxidation state: in a salt it's usually smaller, and in an alloy it also counts how the atoms share the space.", "Our own script averages the atoms' charges, and gives any maximum of the density on a bond between two like atoms of a non-metal or metalloid to those atoms.", "Electrons between the atoms, as in an electride, count as an atom's unless the density has a maximum there.", "The values leave out spin–orbit coupling."], "caution": "The crystal's structure or ground state is in some doubt; see the notes after the results.", "values": {"mean_charges_e": {"Sc": 1.49, "Hf": 1.33, "Cu": -1.46}, "charges_of_unlike_sites_e": {"Cu1": -1.49, "Cu2": -1.4, "Cu3": -1.51}, "mean_basin_volumes_Å3": {"Sc": 11.6, "Hf": 15.3, "Cu": 21.5}}, "structure": {"cell": {"a": 3.229, "c": 16.233}, "sites": [["Sc", "2g", 0, 0, 0.2007], ["Sc", "2g", 0, 0, 0.4001], ["Hf", "1a", 0, 0, 0], ["Cu", "1d", 0.5, 0.5, 0.5], ["Cu", "2h", 0.5, 0.5, 0.0966], ["Cu", "2h", 0.5, 0.5, 0.3008]], "relaxed_in": "r²SCAN", "starting_structure": "a calculated one from the Alexandria database"}, "ground_state": {"method": "r²SCAN", "program": "our DFT code", "energy_above_hull_meV_per_atom": 18, "magnetic_order": "ferromagnetic", "kind_of_order_is_decided_in_this_method": false}, "notes_on_the_results": {"notes": ["The remaining notes are on the crystal's structure and ground state.", "The magnetic order is undecided, since the lowest states are too close to rank with confidence. DFT often gives a metal weak moments that the real one lacks, so this one's may not be real."]}, "run_times": {"this_property": ["Our DFT code, r²SCAN single point with Bader charges (10 atoms, 484 k-points, spin-polarised): 85 s on 4 vCPUs (AMD EPYC)."]}}